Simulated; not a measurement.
{"formula": "Cu2WSe4", "space_group": "I-42m", "property": "orbital make-up of the electronic states", "method": {"name": "r²SCAN+rVV10, with Löwdin's projections of the states", "program": "our DFT code", "known_error": "In our tests on 61 crystals, our DFT code and VASP agreed within 0.05 eV on a centre and 1 point on a share nine times in ten, but another choice of orbitals often changes a share by 10 to 60% of itself, and typically moves a centre by 0.1 eV, or by 0.3 for an early metal's d and 0.7 for a metal's p."}, "notes": ["Our DFT code projects the states on free atoms' orbitals, made orthogonal by Löwdin's method, and our own script averages over energy, so counts and shares are approximate.", "A shell's centre is the mean energy of the middle 80% of its filled states, over all its element's atoms, and its marks are the means around their 10% and 90% points. Its count includes its share of the bonds, so a formally empty shell has one too.", "Energies are from the valence-band top, and states are counted down to −12 eV, or −17 for W 5d and Se 4p. A shell may have gaps between its marks, so its centre is a mean and needn't be a level. Weight in a distant band can pull a mark far out, and the centre too.", "The shares of the highest filled and the lowest empty state are means over any states that are degenerate with them. Those within 0.3 eV can differ, since a flatter band nearby can outweigh that state.", "The rest of the states lies in shells that aren't named, such as most elements' outer s, or in no orbital, as between the atoms. Most metals' empty p shells aren't projected on, so their neighbours' counts and shares take in part of that weight.", "These states are calculated without spin–orbit coupling, which would split Se 4p and W 5d.", "The remaining notes are on the crystal's structure and ground state.", "r²SCAN+rVV10 puts Cu's and Ag's filled d levels too high, so such a compound's gap is typically 0.6 to 1.1 eV too narrow, and can close."], "values": {"filled_shells": {"Cu 3d": {"electrons_per_atom": 9.6, "centre_eV": -2.57, "lower_mark_eV": -4.0, "upper_mark_eV": -1.2}, "W 5d": {"electrons_per_atom": 4.9, "centre_eV": -3.49, "lower_mark_eV": null, "upper_mark_eV": -1.6}, "Se 4p": {"electrons_per_atom": 4.5, "centre_eV": -3.12, "lower_mark_eV": -5.1, "upper_mark_eV": -0.7}}, "shares_within_0.3_eV_of_the_valence_band_top_percent": {"Se 4p": 69, "Cu 3d": 27, "W 5d": 1, "the rest": 3}, "shares_within_0.3_eV_of_the_conduction_band_bottom_percent": {"W 5d": 49, "Se 4p": 37, "Cu 3d": 8, "the rest": 6}, "shares_of_the_highest_filled_state_percent": {"Se 4p": 75, "Cu 3d": 22, "the rest": 2}, "shares_of_the_lowest_empty_state_percent": {"W 5d": 59, "Se 4p": 25, "Cu 3d": 7, "the rest": 9}}, "structure": {"cell": {"a": 5.517, "c": 10.797}, "sites": [["Cu", "4c", 0, 0.5, 0], ["W", "2a", 0, 0, 0], ["Se", "8i", 0.2433, 0.2433, 0.1305]], "relaxed_in": "r²SCAN+rVV10", "starting_structure": "a calculated one from the Materials Project"}, "ground_state": {"method": "r²SCAN+rVV10", "program": "our DFT code", "energy_above_hull_meV_per_atom": 6, "magnetic_order": "none"}, "notes_on_the_results": {"notes": ["Part of W 5d lies far down, among the s bands, which pull its lower mark down to −7.9 eV, so that isn't given as a value."]}, "run_times": {"this_property": ["Our DFT code, r²SCAN+rVV10 single point with density of states (7 atoms, 5×5×5 k-mesh, 11×11×11 k-mesh for the density of states): 16 s on 16 vCPUs (AMD EPYC)."]}}